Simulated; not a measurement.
{"formula": "Ba4Ru3TaO12", "space_group": "R-3m", "property": "refractive index and optical absorption", "method": {"name": "r²SCAN by independent particles, moved to HSE06's gap, without excitons, local fields, phonons or spin–orbit coupling", "program": "dft", "known_error": "We have no test on magnets, and in our tests on 54 other crystals with direct gaps over 1.2 eV, it missed the refractive index measured below the gap by 3% on average."}, "notes": ["Spin–orbit coupling, which is left out, may change the gap and this spectrum.", "The onsets share the error of HSE06's gap. In our one test on a magnet of a 4d or 5d metal HSE06's gap was about 2 eV wider than the measured one, and in 44 magnetic insulators of 3d metals it missed by 0.7 eV on average.", "The remaining notes are on the crystal's structure and ground state.", "The magnetic orders were compared without spin–orbit coupling, which is strong on Ru, and can change which is lowest.", "r²SCAN can choose the wrong magnetic order, or give one to a crystal that really has none."], "caution": "Some of these results are doubtful; see the notes after them.", "structure": {"cell": {"a": 5.77, "c": 28.692}, "sites": [["Ba", "6c", 0, 0, 0.2138], ["Ba", "6c", 0, 0, 0.371], ["Ru", "3a", 0, 0, 0], ["Ru", "6c", 0, 0, 0.0878], ["Ta", "3b", 0, 0, 0.5], ["O", "18h", 0.1561, 0.8439, 0.9558], ["O", "18h", 0.1636, 0.8364, 0.5393]], "relaxed_in": "r²SCAN", "starting_structure": "a guess, made by putting other elements into another crystal's structure, and relaxing or resizing it with learned potentials"}, "values": {"refractive_index_at_long_wavelengths": 2.76, "electronic_permittivity": 7.61, "refractive_index_at_589_nm": 2.2, "refractive_index_at_589_nm_by_polarisation": {"across c": 2.48, "along c": 1.78}, "birefringence_at_long_wavelengths": 1.026, "birefringence_at_589_nm": 0.88, "abbe_number": null, "onset_of_direct_absorption_at_1_per_μm_eV": 1.62, "onset_above_band_gap_eV": 0.02, "onset_of_direct_absorption_at_10_per_μm_eV": 1.66, "direct_absorption_at_589_nm_per_μm": 19, "efficiency_of_an_ideal_solar_cell_0.5_μm_thick_by_direct_absorption_percent": 29.8}, "ground_state": {"method": "r²SCAN", "program": "dft", "energy_above_hull_meV_per_atom": 0, "magnetic_order": "antiferromagnetic"}, "notes_on_the_results": {"notes": ["Every transition is moved up by 1.31 eV, which makes the least direct gap 1.62 eV, as in HSE06. That is also its band gap, to within 0.02 eV.", "The transition across r²SCAN's least direct gap is forbidden or nearly so: its Kane energy 2|p|²/m is under 0.01 eV. No transition at that point up to 3.0 eV higher has a mean Kane energy of 1 eV. But absorption is strong just above that gap, so the transition across the least direct gap doesn't describe the edge.", "The polarisations' onsets lie close together: their spread, from where one reaches 1 per μm to where all do, is 0.05 eV.", "Up to 9 eV, the mean ε₂, smoothed by 0.1 eV, has peaks of 7.7 at 1.8 eV, 8.8 at 2.7 eV, 3.9 at 4.9 eV and 7.8 at 7.7 eV.", "Light of 589 nm lies above the direct gap, so the index there is the real part of a complex one, which we haven't tested and which can change fast with the wavelength. The mean index rises by 0.0862 from 656 to 486 nm, for an Abbe number of 14.2, which doesn't count, since the crystal absorbs at or near those wavelengths.", "Sunlight (AM1.5G) offers 25.4 mA/cm² above the band gap of 1.60 eV, of which a film 500 nm thick on a mirror, with no reflection at its front, absorbs 24.9. With only the radiative loss of a perfect absorber with that gap, a film's efficiency would be 29.8%. That is as uncertain as the absorption near the edge.", "The shift exceeds the gap that it corrects, so the strength of the absorption near the edge is uncertain. Where that absorption is strong, the index is uncertain too, even at long wavelengths. In a magnet one shift for all transitions is crude, and those within an ion's own shell, which colour many such crystals, are missing. Its magnetic order, with its orbitals, has less symmetry than the given structure, and so adds to any difference between polarisations. Domains, or warmth, would average that part out.", "The order of its spins splits polarisations that the given structure makes alike, so the spread of the onsets is unsure, and the birefringence may owe something to that order.", "HSE06 can hold up moments and open a false gap in a compound of a 4d or 5d metal that is really a metal, as many ruthenates and molybdates are.", "The remaining notes are on the crystal's structure and ground state.", "In its magnetic order, a distortion strains the crystal by up to 0.6% and shifts atoms by up to 0.02 Å, which is averaged out in the structure that is given.", "The ground state's band edges weren't searched for again with spin–orbit coupling, so its gap with that may be too wide.", "Without a U, the gap in r²SCAN of a compound with moments on an open d shell can be several times too narrow."]}, "run_times": {"this_property": ["HSE06 single point with band energies (40 atoms, 15 k-points, bands at 6 k-points, spin-polarised): 2.4 min on 32 vCPUs (AMD EPYC).", "r²SCAN single point with independent-particle optics (40 atoms, 80 k-points, 372 bands, k·p interpolation between the k-points, spin-polarised): 5.7 min on 16 vCPUs (AMD EPYC).", "r²SCAN single point with independent-particle optics (40 atoms, 80 k-points, 1 k-point for the optics, 126 empty bands, spin-polarised): 4.9 min on 16 vCPUs (AMD EPYC).", "Together these used 4.1 vCPU-hours."]}}